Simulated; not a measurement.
{"formula": "Zr2Ni3RhSi4", "space_group": "P-4m2", "property": "magnetic ground state among collinear orders", "method": {"name": "r²SCAN", "program": "dft", "known_error": "On metals of V to Ni other than oxides and halides in our tests, it told rightly whether a magnet has a net moment or is an antiferromagnet in 82 of 96, made strong magnets' net moments 14% too large on average, and gave moments to 13 of 22 that have no magnetic order. Its competing phases and elements may have used any of our builds. Put on one zero, their energies agreed within 0.13 meV per atom in nine of ten, but about one magnetic run in fifty ended in another state."}, "notes": ["The moments are spins alone, and a site's is that within a sphere whose radius is about 0.4 of its atom's shortest bond.", "A label such as Ni1 counts that element's sites, in the structure's order.", "Plain r²SCAN's moments in the antiferromagnetic metals that we tested were about right where the measured ones are large, but 1 to 2 μB too high where those are about 2 μB or less. Plain r²SCAN also gives moments, small or large, to many metals that have no magnetic order."], "caution": "Some of these results are doubtful; see the notes after them.", "structure": {"cell": {"a": 3.849, "c": 9.388}, "sites": [["Zr", "2g", 0, 0.5, 0.2601], ["Ni", "1a", 0, 0, 0], ["Ni", "2g", 0, 0.5, 0.6225], ["Rh", "1b", 0.5, 0.5, 0], ["Si", "1c", 0.5, 0.5, 0.5], ["Si", "1d", 0, 0, 0.5], ["Si", "2g", 0, 0.5, 0.8581]], "relaxed_in": "r²SCAN", "starting_structure": "a calculated one from the Alexandria database"}, "values": {"magnetic_order": "antiferromagnetic", "kind_of_order_is_decided_in_this_method": true, "net_moment_μB_per_formula_unit": 0.0, "site_moments_μB": {"Ni1": [0.3, -0.3]}, "list_of_orders": [{"order": "spins opposed in all of the Ni1–Ni1 pairs at 3.84 Å and none at 9.41 Å", "energy_meV_per_magnetic_atom": -11.1}, {"order": "the ground state's order (spins opposed in all of the Ni1–Ni1 pairs at 3.84 Å and all at 9.41 Å)", "energy_meV_per_magnetic_atom": -11.1}, {"order": "no moments", "energy_meV_per_magnetic_atom": 0}]}, "ground_state": {"method": "r²SCAN", "program": "dft", "energy_above_hull_meV_per_atom": 10}, "notes_on_the_results": {"notes": ["By their coarse meshes of k-points, the list's energies can be several meV off.", "Spins are opposed in all of the Ni1–Ni1 pairs at 3.85 Å and in none at 5.44 Å. The spins form alternating (111) layers, 2.6 Å apart. Only some starts reach its moments, and DFT often gives such a metal moments that the real one lacks, so this one's may not be real.", "This is the lowest state found from eight collinear starts. The list's distances and energies, per magnetic atom, are from rougher runs with fewer k-points, on the structure relaxed from parallel spins. With the two compared states relaxed and with the full k-points, this state lies 9.2 meV per magnetic atom below the state without moments. The atoms that count as magnetic here are 1/3 of the Ni."]}}